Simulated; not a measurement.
{"formula": "Sc2ZrMoO8", "space_group": "Cmmm", "property": "spin–orbit splittings at the band edges", "method": {"name": "r²SCAN with spin–orbit coupling", "program": "dft", "known_error": "In our tests on 11 semiconductors with no atom heavier than tellurium, r²SCAN's split-off energies were typically 5% under the measured ones (in Carrier and Wei, arXiv:cond-mat/0403409), while its gaps are usually too narrow, and its spin splittings have had only one test against measurement (Sakano et al., arXiv:1205.3005)."}, "notes": ["The bands, and so the gap, were made self-consistent with spin–orbit coupling, with no atom moved.", "The crystal has an inversion, which with time reversal keeps every level twofold, so no band's spins are split.", "Coordinates of k are in the reciprocal axes of the conventional cell.", "The remaining notes are on the crystal's structure and ground state.", "The gap in r²SCAN is typically 20 to 30% too narrow, by our tests."], "structure": {"cell": {"a": 6.69, "b": 6.839, "c": 6.299}, "sites": [["Sc", "4k", 0, 0, 0.2482], ["Zr", "2b", 0.5, 0, 0], ["Mo", "2c", 0.5, 0, 0.5], ["O", "4g", 0.196, 0, 0], ["O", "4h", 0.2151, 0, 0.5], ["O", "8n", 0, 0.3121, 0.2718]], "relaxed_in": "r²SCAN", "starting_structure": "a calculated one from the Alexandria database"}, "values": {"r²SCAN_gap_without_the_coupling_eV": 1.93, "r²SCAN_gap_with_the_coupling_eV": 1.93, "valence_top_at": "Γ", "conduction_bottom_at": "zone-boundary point k = (0, 1, 0)", "valence_spin_splitting_meV": 0, "valence_spin_splitting_coefficient_α_eV_Å": 0, "conduction_spin_splitting_meV": 0, "conduction_spin_splitting_coefficient_α_eV_Å": 0}, "ground_state": {"method": "r²SCAN", "program": "dft", "energy_above_hull_meV_per_atom": 76, "magnetic_order": "none"}, "notes_on_the_results": {"notes": ["Without the coupling, neither edge is a threefold level that lies clear of the other bands, so no split-off energy is given."]}, "run_times": {"this_property": ["r²SCAN+SOC single point with band energies (12 atoms, 72 k-points, with a search for the band edges over many further k-points): 10 s on 16 vCPUs (AMD EPYC)."]}}